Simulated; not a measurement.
{"formula": "Zr12Co5Bi", "space_group": "Immm", "property": "Bader charges", "method": {"name": "r²SCAN, with Bader's analysis of the density", "program": "our DFT code", "known_error": "In our tests on over 100 crystals, our DFT code's and VASP's mean charges of an element differed by 0.01 e in the median, and by about 0.3 e at most, in perchlorates, where our DFT code's match a calculation with all the electrons."}, "notes": ["Sites are numbered by element in the order of the structure's list, and are given only where an element's atoms differ by 0.05 e or more.", "A Bader charge is not an oxidation state: in a salt it's usually smaller, and in an alloy it also counts how the atoms share the space.", "Our own script averages the atoms' charges, and gives any maximum of the density on a bond between two like atoms of a non-metal or metalloid to those atoms.", "Electrons between the atoms, as in an electride, count as an atom's unless the density has a maximum there.", "The values leave out spin–orbit coupling.", "The remaining notes are on the crystal's structure and ground state.", "r²SCAN puts the magnetic metals Cr, Fe and Co too low in energy beside many of their compounds, so one that has been made can seem unstable, most of all where that element is among its competing phases.", "r²SCAN can give a metal moments that are too large, or that the real one lacks, and can choose the wrong order."], "values": {"mean_charges_e": {"Zr": 0.93, "Co": -1.92, "Bi": -1.64}, "charges_of_unlike_sites_e": {"Zr1": 0.73, "Zr2": 0.95, "Zr3": 1.12, "Co1": -1.65, "Co2": -1.94, "Co3": -2.02}, "mean_basin_volumes_Å3": {"Zr": 18.4, "Co": 20.8, "Bi": 33.1}}, "structure": {"cell": {"a": 8.346, "b": 8.684, "c": 9.897}, "sites": [["Zr", "8l", 0, 0.1906, 0.2194], ["Zr", "8m", 0.3146, 0, 0.3217], ["Zr", "8n", 0.2925, 0.181, 0], ["Co", "2a", 0, 0, 0], ["Co", "4g", 0, 0.3411, 0], ["Co", "4j", 0.5, 0, 0.1254], ["Bi", "2c", 0.5, 0.5, 0]], "relaxed_in": "r²SCAN", "starting_structure": "a calculated one from the Alexandria database"}, "ground_state": {"method": "r²SCAN", "program": "our DFT code", "energy_above_hull_meV_per_atom": 74, "magnetic_order": "ferrimagnetic"}, "run_times": {"this_property": ["Our DFT code, r²SCAN single point with Bader charges (18 atoms, 256 k-points, spin-polarised): 3.0 min on 16 vCPUs (Intel Xeon)."]}}